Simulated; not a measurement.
{"formula": "YTiAu4", "space_group": "P4/mmm", "property": "electric field gradients and quadrupole couplings", "method": {"name": "r²SCAN", "program": "dft", "known_error": "These runs use the DFT code's usual PAW data, as the ground state did."}, "notes": ["The gradients are for atoms at rest. Vzz is the tensor's principal value of largest size. A coupling is the size of eQVzz/h, for the isotope's tabulated quadrupole moment Q (Stone, IAEA, INDC(NDS)-0833, 2021). A site's number counts its element's sites in the structure's order.", "Spin–orbit coupling is left out, which can move the gradients at and beside Au. In our tests it moved some heavy elements' by next to nothing, and Bi's in Bi₂Se₃ by over half.", "The gradients are those of the magnetic state, whose order, uneven filling of the orbitals or slight distortion can give a site a gradient or an asymmetry that the structure's symmetry forbids. Where it makes a site's atoms differ, the largest is given. An NQR line leaves out the hyperfine field of that order, which would split it.", "The remaining notes are on the crystal's structure and ground state.", "r²SCAN can give a metal moments that are too large, or that the real one lacks, and can choose the wrong order."], "caution": "Some of these results are doubtful; see the notes after them.", "structure": {"cell": {"a": 3.569, "c": 8.866}, "sites": [["Y", "1a", 0, 0, 0], ["Ti", "1d", 0.5, 0.5, 0.5], ["Au", "2g", 0, 0, 0.3443], ["Au", "2h", 0.5, 0.5, 0.1803]], "relaxed_in": "r²SCAN", "starting_structure": "a calculated one from the Alexandria database"}, "values": {"sites": {"Y": {"Vzz_1e21_V_per_m2": -0.42, "asymmetry": 0.0}, "Ti": {"Vzz_1e21_V_per_m2": 0.52, "asymmetry": 0.0, "isotope": "49Ti", "quadrupole_coupling_size_MHz": 3.09, "highest_NQR_line_MHz": 0.662}, "Au1": {"Vzz_1e21_V_per_m2": -7.67, "asymmetry": 0.0, "Vzz_axis": "along c (along its bonds to Au and Y)", "isotope": "197Au", "quadrupole_coupling_size_MHz": 101, "highest_NQR_line_MHz": 50.7}, "Au2": {"Vzz_1e21_V_per_m2": -12.1, "asymmetry": 0.0, "Vzz_axis": "along c (towards a neighbouring Ti)", "isotope": "197Au", "quadrupole_coupling_size_MHz": 161, "highest_NQR_line_MHz": 80.3}}}, "ground_state": {"method": "r²SCAN", "program": "dft", "energy_above_hull_meV_per_atom": 46, "magnetic_order": "antiferromagnetic", "kind_of_order_is_decided_in_this_method": false}, "notes_on_the_results": {"notes": ["By Löwdin's projections in the DFT code, Au1's d orbitals hold 9.65 electrons, and dxy + dx²−y² − (dxz + dyz)/2 − dz² is +0.03, with z along the axis of Vzz; Au2's d orbitals hold 9.62 electrons, and dxy + dx²−y² − (dxz + dyz)/2 − dz² is +0.03, with z along the axis of Vzz. These counts move charge from anions to cations, so they compare only between sites with like neighbours, and to about 0.03 electron. A positive imbalance makes Vzz more positive, but uneven p orbitals, which aren't counted, often outweigh it.", "The gradient at Au1 and Au2 is less sure than the known error says. Those of linear gold(I) were 11 to 38% too small, and those of square-planar gold(III) up to 1.9 mm/s off, most of all where the measured one is near zero.", "At Y and Ti, a coarser mesh of k-points may change the gradient by up to a quarter, or by 0.04 × 10²¹ V/m² where it is small."]}, "run_times": {"this_property": ["r²SCAN single point with electric field gradients (12 atoms, 900 k-points, spin-polarised): 49 s on 16 vCPUs (Intel Xeon).", "r²SCAN single point with electric field gradients on a coarser k-mesh as a check (12 atoms, 392 k-points, spin-polarised): 97 s on 4 vCPUs (Intel Xeon).", "r²SCAN single point (12 atoms, 392 k-points, spin-polarised): 46 s on 16 vCPUs (AMD EPYC).", "Together these used 32 vCPU-minutes."]}}